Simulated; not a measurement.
{"formula": "Sc3ZrNi", "space_group": "C2/m", "property": "relaxed structure and formation energy", "method": {"name": "r²SCAN", "program": "dft", "known_error": "On alloys and other crystals with few anions or none in our tests, it missed measured formation enthalpies by 0.05 eV per atom and volumes by 1.5% on average. Its competing phases and elements may have used any of our builds. Put on one zero, their energies agreed within 0.13 meV per atom in nine of ten, but about one magnetic run in fifty ended in another state."}, "notes": ["A learned potential took the relaxation's first steps, and DFT finished it. No distortion of lower symmetry was looked for, except any that an order of spins or orbitals brings, so the crystal may be unstable against one.", "The hull is built from a list of measured and predicted phases of these elements, in the same method. Most of those were relaxed by a learned potential and then loosely by DFT, which in a few left the potential's cell as it was.", "In our tests the cohesive energies of 22 transition metals missed by 0.4 eV per atom on average, and a compound carries its elements' errors in proportion.", "The states at the Fermi level are averaged over about 0.1 eV.", "A label such as Sc1 counts that element's sites, in the structure's order.", "The formation energy is relative to hcp Sc (ferromagnetic in r²SCAN, unlike the real metal; the moments lower that metal by about 40 meV per Sc atom), ω-Zr (lower in r²SCAN than its usual form) and ferromagnetic fcc Ni.", "Our list of phases has no other structure of this formula, so none was compared."], "caution": "Some of these results are doubtful; see the notes after them.", "values": {"formation_energy_eV_per_atom": -0.136, "energy_above_hull_meV_per_atom": 79, "cohesive_energy_eV_per_atom": 4.62, "band_gap_eV": 0.0, "states_at_fermi_level_per_eV_per_atom": 1.08, "unenhanced_sommerfeld_coefficient_mJ_per_K2_per_mol_of_atoms": 2.54, "density_g_per_cm3": 4.57, "volume_Å3_per_atom": 20.68, "magnetic_order": "ferromagnetic", "kind_of_order_is_decided_in_this_method": true, "net_moment_μB_per_formula_unit": 0.59, "dimensions_of_bonding": 3, "is_polar": false, "nearest_neighbours_Å": {"Sc–Ni": 2.63, "Zr–Zr": 3.04}, "neighbours": {"Sc1": "4 Ni (2 at 2.73 and 2 at 2.95 Å), 5 Sc (1 at 2.98, 1 at 3.09 and 3 at 3.24 Å) and 4 Zr (2 at 3.17 and 2 at 3.23 Å)", "Sc2": "2 Ni at 2.63 Å (76° apart), 8 Sc at 3.09 to 3.32 Å and 2 Zr at 3.13 Å", "Sc3": "2 Ni at 2.69 Å (74° apart), 8 Sc at 3.19 to 3.41 Å and 3 Zr (2 at 3.24 and 1 at 3.60 Å)", "Zr": "3 Zr (1 at 3.04 and 2 at 3.24 Å) and 9 Sc at 3.13 to 3.60 Å", "Ni": "8 Sc at 2.63 to 2.95 Å"}, "shortest_distances_of_other_pairs_Å": {"Ni–Ni": 3.24, "Zr–Ni": 3.69}, "lowest_mixture_of_other_formulas": [{"formula": "ScZrNi", "space_group": "Pnma", "share_of_atoms": 0.6, "formation_energy_eV_per_atom": -0.357, "structure_is_by_analogy": true}, {"formula": "Sc", "share_of_atoms": 0.4}], "energy_above_that_mixture_meV_per_atom": 79}, "structure": {"cell": {"a": 17.281, "b": 3.244, "c": 7.567, "beta": 102.8}, "sites": [["Sc", "4i", 0.0046, 0, 0.1989], ["Sc", "4i", 0.1788, 0, 0.8856], ["Sc", "4i", 0.1965, 0, 0.3147], ["Zr", "4i", 0.4099, 0, 0.4532], ["Ni", "4i", 0.3936, 0, 0.9309]], "relaxed_in": "r²SCAN", "before_relaxation": {"source": "a calculated one from the Alexandria database", "space_group": "C2/m", "cell": {"a": 17.293, "b": 3.254, "c": 7.552, "beta": 102.48}, "sites": [["Sc", "4i", 0.0046, 0, 0.2021], ["Sc", "4i", 0.179, 0, 0.883], ["Sc", "4i", 0.1968, 0, 0.3166], ["Zr", "4i", 0.4091, 0, 0.4532], ["Ni", "4i", 0.3924, 0, 0.9275]]}}, "notes_on_the_results": {"notes": ["DFT often gives a metal weak moments that the real one lacks, so this one's may not be real."]}, "run_times": {"relaxation_and_ground_state": ["The learned potential PET-OMat, first guess at the structure, which DFT may not use (10 atoms): 16 s on 4 vCPUs (Intel Xeon).", "r²SCAN single point, 2 runs (10 atoms): 14 s (240 k-points, light settings) and 28 s (60 k-points, spin-polarised) on 4 vCPUs (AMD EPYC).", "r²SCAN single point, 12 runs (10 atoms): from 10 s (450 k-points) to 67 s (240 k-points, spin-polarised, light settings) on 16 vCPUs, summing to 5.6 min.", "r²SCAN relaxation, 2 runs (10 atoms, 225 k-points): 15 s (4 steps) and 81 s (spin-polarised, 6 steps) on 16 vCPUs.", "r²SCAN single point with band energies (10 atoms, 450 k-points, bands at 333 k-points, spin-polarised): 39 s on 16 vCPUs (AMD EPYC).", "Together these used 2.2 vCPU-hours."]}}